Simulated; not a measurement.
{"what": "The passage of one Cs atom through monolayer 1H-MoS₂ with a vacancy of one Mo and three of its S neighbours (cut from the upper face).", "series": ["Metals through monolayer 1H-MoS₂ with a vacancy of one Mo and three of its S neighbours (cut from the upper face) (the metal changes)", "Cs through openings in monolayer 1H-MoS₂ (the opening changes)"], "method": "Plane-wave PAW DFT in our DFT code, with a smooth cutoff about 450 eV, Gaussian smearing of 0.01 eV, a dipole correction and a search for lower electronic states at each minimum and top. Structures, and every value that names no other method, are from r²SCAN+rVV10 on Γ alone, at its own lattice constant. The values of HSE06+rVV10, rev-vdW-DF2, RPBE are single points at those structures, and not their own minima or saddles. HSE06's rVV10 has our DFT code's own fitted damping. RPBE has no dispersion. Each value under energies includes the change that r²SCAN+rVV10 gave on a Γ-centred 3×3 k-mesh. The periodic cell is neutral, with one guest, and the sheet free-standing, with no substrate, metal film or field. Energies are static, with no zero-point or thermal terms, and with collinear spin and no spin–orbit coupling.", "search": "The learned potential PET-MAD-S 1.6 proposed the structures: it dropped the atom on up to ten spots of each face (or of one, where they're alike) and put it at 16 random places in the sheet, all within 2.4 Å of the defect's middle, and relaxed 15 ways through, of which 1 had its minima relaxed in DFT. The minima and tops given here were then relaxed in r²SCAN+rVV10, with every atom free and the cell fixed, the tops by a climbing elastic band. The atom was also dropped into the widest channel in r²SCAN+rVV10 itself. The path is the lowest over all those hops, which may be joined through copies by symmetry. Hops that looked far lower than the highest weren't climbed. No path was tried on which the atom stays behind in place of one of the sheet's, so a lower route may exist.", "lab_check": "The barriers are unchecked, as we found no measured one for a metal's passage through a known opening. Against related measurements, mostly on supported sheets or bulk crystals, r²SCAN+rVV10 missed two of our marks. Taking a top under the free atom's energy plus 0.3 eV as passable, it gave 4 of 5 reported outcomes (3 of them inferred with DFT's help), but not the only one that was blocked, Au at bilayer silica. For K on graphene it gave a binding 46% (0.46 eV) stronger, and a height just over 7% lower, than those on graphite, against marks of 25% and 7%. It met our marks on 6 bond lengths in graphene's holes (1.2% off on average; 4 are EXAFS fits of N-doped carbon powders) and on adatoms' sites and magnetism (5 of 6 right, but not Co's site).", "known_errors": "The search can miss a lower path or minimum. A second one, with other random starts and twice the effort, moved 5 of 58 random cases' barriers by over 0.1 eV: one down by 0.4 eV (53%), and four up by 8 to 14%. Another learned potential led DFT to a barrier over 0.1 eV lower in 2 of 27 (by 4 to 5%), and to such a deeper minimum in 1 of 28 (by 7% of its binding). Cells about twice as large moved 10 barriers by 0.05 eV on average (1.5% of their mean, but 45% of the smallest), and their binding energies by up to 7%, though the cases that depend most on the k-mesh weren't among them. In 4 cases VASP, on the same structures, differed by up to 0.02 eV in the barrier (at most 8%) and up to 0.13 eV in the binding energy (29% of that one).", "definitions": "A minimum counts if the guest has pulled none of the sheet's atoms from its place and lies within 3.2 Å of the defect's axis, or else only where no other was found. A landing is the lowest such one that an atom dropped from that side relaxed into, which can lie within the sheet, or at which the proposed paths stopped at over 2.1 Å from the middle on that side, if the way from there has the same top. A barrier is the path's top over that landing, so it leaves out the energy to get away again afterwards. The binding energy is the free atom's and the empty sheet's, less that of the deepest minimum that counts, which needn't lie on the path. A height is over the sheet's middle plane, as that lies about the atom. The solid metal is bcc Cs.", "empty_sheet": {"cell": "Mo26S51", "unstrained_lattice_constant_A": 3.172, "faces_are_alike": false, "widest_straight_channel_radius_to_the_nuclei_A": 1.73, "cell_moment_muB": {"r²SCAN+rVV10": 0.0, "HSE06+rVV10": 0.0, "rev-vdW-DF2": 0.0, "RPBE": 0.0}, "highest_filled_and_lowest_empty_level_from_the_upper_vacuum_eV": {"r²SCAN+rVV10": [-5.88, -4.88], "HSE06+rVV10": [-6.18, -4.74]}, "about": "This is the lowest form that was found from starts near the plain cut. One whose atoms have hopped to other sites could be lower.", "largest_move_as_the_opening_relaxed_A": 2.43, "rebuilt": "Its lowest form that was found, which is used here, has moved one S from a height of -1.6 to 0.8 Å."}, "free_atom_moment_muB": {"r²SCAN+rVV10": 1.0, "HSE06+rVV10": 1.0, "rev-vdW-DF2": 1.0, "RPBE": 1.0}, "energies": {"barrier_from_above_eV": {"r²SCAN+rVV10": 5.28, "HSE06+rVV10": 4.89, "rev-vdW-DF2": 5.08, "RPBE": 5.41}, "barrier_from_below_eV": {"r²SCAN+rVV10": 5.3, "HSE06+rVV10": 4.9, "rev-vdW-DF2": 5.1, "RPBE": 5.4}, "binding_energy_eV": {"r²SCAN+rVV10": 3.31, "HSE06+rVV10": 3.32, "rev-vdW-DF2": 2.97, "RPBE": 2.49}, "top_over_the_free_atom_eV": {"r²SCAN+rVV10": 1.99, "HSE06+rVV10": 1.58, "rev-vdW-DF2": 2.13, "RPBE": 2.91}, "deepest_minimum_over_the_solid_metal_eV": {"r²SCAN+rVV10": -2.53}, "top_over_the_solid_metal_eV": {"r²SCAN+rVV10": 2.77}, "deepest_minimum_over_an_adatom_on_the_perfect_sheet_eV": {"r²SCAN+rVV10": -1.13, "HSE06+rVV10": -1.14, "rev-vdW-DF2": -1.13, "RPBE": -1.1}, "top_over_an_adatom_on_the_perfect_sheet_eV": {"r²SCAN+rVV10": 4.17, "HSE06+rVV10": 3.76, "rev-vdW-DF2": 3.97, "RPBE": 4.29}}, "agreement": {"barrier_from_above": "The 4 functionals span 0.52 eV (10% of r²SCAN+rVV10's value), and agree on the sign.", "binding_energy": "The 4 functionals span 0.83 eV (25% of r²SCAN+rVV10's value), and agree on the sign.", "top_over_the_free_atom": "The 4 functionals span 1.33 eV (67% of r²SCAN+rVV10's value), and agree on the sign."}, "rates": {"about": "log₁₀ of the passages a second of an atom at the upper landing, by Arrhenius's law with an assumed, and not calculated, attempt frequency of 10¹³ per second. It leaves out getting away on the far side, and the atom's leaving by easier ways.", "at_100_C": {"r²SCAN+rVV10": -58.3, "HSE06+rVV10": -53.0, "rev-vdW-DF2": -55.6, "RPBE": -60.1, "spread_in_decades": 7.0}, "at_400_C": {"r²SCAN+rVV10": -26.5, "HSE06+rVV10": -23.6, "rev-vdW-DF2": -25.0, "RPBE": -27.5, "spread_in_decades": 3.9}}, "landing_from_above": {"height_A": 3.46, "nearest_neighbours_A": {"S": [3.55, 3.62, 3.64, 3.67, 3.67], "Mo": [4.01, 4.09]}, "guest_hirshfeld_moment_muB": 0.01, "guest_bader_charge_e": 0.88, "largest_move_of_a_sheet_atom_A": 0.36, "cell_moment_muB": {"r²SCAN+rVV10": 1.0, "HSE06+rVV10": 1.0, "rev-vdW-DF2": 1.0, "RPBE": 1.0}, "highest_filled_and_lowest_empty_level_from_the_upper_vacuum_eV": {"r²SCAN+rVV10": [-4.57, -4.14], "HSE06+rVV10": [-4.94, -3.99]}}, "landing_from_below": {"height_A": -3.66, "nearest_neighbours_A": {"S": [3.58, 3.61, 3.69, 3.7, 3.76], "Mo": [4.02, 4.04]}, "guest_hirshfeld_moment_muB": 0.01, "guest_bader_charge_e": 0.88, "largest_move_of_a_sheet_atom_A": 0.27, "cell_moment_muB": {"r²SCAN+rVV10": 1.0, "HSE06+rVV10": 1.0, "rev-vdW-DF2": 1.0, "RPBE": 1.0}, "highest_filled_and_lowest_empty_level_from_the_upper_vacuum_eV": {"r²SCAN+rVV10": [-5.43, -5.04], "HSE06+rVV10": [-5.8, -4.89]}}, "top_of_the_path": {"height_A": -0.34, "nearest_neighbours_A": {"S": [2.92, 2.93, 3.09, 3.43, 3.44], "Mo": [3.11, 3.12, 3.39, 3.39, 3.66, 3.67]}, "guest_hirshfeld_moment_muB": 0.01, "guest_bader_charge_e": 0.67, "largest_move_of_a_sheet_atom_A": 1.49, "cell_moment_muB": {"r²SCAN+rVV10": 1.0, "HSE06+rVV10": 1.0, "rev-vdW-DF2": 1.0, "RPBE": 1.0}, "highest_filled_and_lowest_empty_level_from_the_upper_vacuum_eV": {"r²SCAN+rVV10": [-5.72, -5.37], "HSE06+rVV10": [-5.95, -5.24]}, "energy_of_bending_the_sheet_alone_eV": 3.23}, "path": {"about": "From above to below, in r²SCAN+rVV10, without the finer mesh. Energies count from the landing from above, and the images' include the smearing's entropy.", "steps": [{"minimum_eV": 0.0, "height_A": 3.46, "nearest_neighbours_A": {"S": [3.55, 3.62, 3.64, 3.67, 3.67], "Mo": [4.01, 4.09]}}, {"hop": "climbed", "top_eV": 5.28, "images_height_A": [3.46, 3.44, 2.88, 1.88, 0.76, -0.34, -1.94, -3.3, -3.66], "images_eV": [0.0, 0.18, 0.87, 2.46, 4.23, 5.28, 4.0, 0.94, -0.02], "images_cell_moment_muB": [1.0, 1.0, 1.0, 1.0, 1.0, 1.0, 1.0, 1.0, 1.0]}, {"minimum_eV": -0.02, "height_A": -3.66, "nearest_neighbours_A": {"S": [3.58, 3.61, 3.69, 3.7, 3.76], "Mo": [4.02, 4.04]}}], "crosses_this_far_from_the_axis_A": 0.4}, "structures": {"about": "Cartesian positions in Å, from r²SCAN+rVV10, of the guest and of 24 of the sheet's atoms about its way.", "cell": [[14.276, 8.242, 0.0], [-14.276, 8.242, 0.0], [0.0, 0.0, 17.0]], "empty": ["Mo 3.17 0.05 -0.02", "S 4.70 -0.86 1.54", "S 4.72 -0.91 -1.57", "S -3.02 1.74 1.44", "S -3.20 1.85 -1.69", "S 1.18 -0.68 0.83", "Mo -1.60 2.76 -0.19", "S 0.07 1.60 -1.20", "S -1.56 4.50 1.46", "Mo 1.65 2.79 -0.08", "S 3.13 1.86 1.53", "S 3.20 1.80 -1.61", "S 1.57 4.56 1.51", "S 1.64 4.57 -1.62", "Mo -1.59 -2.82 -0.08", "S -0.04 -3.64 1.53", "S 0.04 -3.67 -1.61", "Mo 1.54 -2.77 -0.02", "S 3.09 -3.64 1.54", "S 3.15 -3.63 -1.57", "S -3.16 -3.64 1.51", "S -3.14 -3.70 -1.62", "Mo -3.19 0.00 -0.19", "S -1.35 -0.86 -1.20"], "landing_from_above": ["Cs 0.06 1.84 3.41", "Mo 3.17 -0.02 0.01", "S 4.72 -0.88 1.57", "S 4.72 -0.94 -1.56", "S -2.95 1.74 1.42", "S -3.18 1.83 -1.70", "S 1.21 -0.68 0.99", "Mo -1.54 2.77 -0.24", "S 0.06 1.73 -1.53", "S -1.53 4.50 1.43", "Mo 1.55 2.82 -0.19", "S 3.04 1.87 1.48", "S 3.18 1.74 -1.61", "S 1.53 4.55 1.46", "S 1.63 4.63 -1.67", "Mo -1.58 -2.81 -0.05", "S -0.05 -3.64 1.57", "S 0.04 -3.65 -1.59", "Mo 1.53 -2.75 0.01", "S 3.09 -3.65 1.56", "S 3.14 -3.61 -1.54", "S -3.17 -3.64 1.53", "S -3.13 -3.69 -1.60", "Mo -3.17 -0.03 -0.18", "S -1.26 -0.81 -1.09"], "landing_from_below": ["Cs 1.51 -0.83 -3.52", "Mo 3.17 -0.05 0.05", "S 4.74 -0.88 1.58", "S 4.71 -0.94 -1.55", "S -3.00 1.75 1.43", "S -3.19 1.84 -1.71", "S 1.23 -0.69 1.06", "Mo -1.58 2.76 -0.22", "S 0.06 1.71 -1.44", "S -1.54 4.49 1.43", "Mo 1.58 2.82 -0.14", "S 3.06 1.87 1.50", "S 3.17 1.73 -1.59", "S 1.54 4.56 1.48", "S 1.62 4.61 -1.66", "Mo -1.58 -2.81 -0.05", "S -0.05 -3.64 1.57", "S 0.06 -3.62 -1.58", "Mo 1.55 -2.73 0.04", "S 3.11 -3.66 1.56", "S 3.15 -3.60 -1.54", "S -3.18 -3.64 1.52", "S -3.13 -3.68 -1.61", "Mo -3.18 0.00 -0.19", "S -1.29 -0.82 -1.12"], "top_of_the_path": ["Cs 0.37 -0.20 -0.46", "Mo 3.36 -0.17 0.41", "S 4.99 -0.97 1.83", "S 4.73 -1.02 -1.33", "S -2.82 1.63 1.13", "S -3.21 1.85 -1.90", "S 1.94 -1.12 2.03", "Mo -1.54 2.93 -0.48", "S 0.04 2.26 -2.01", "S -1.52 4.50 1.31", "Mo 1.52 2.98 -0.33", "S 2.87 1.92 1.52", "S 3.13 1.56 -1.46", "S 1.46 4.60 1.40", "S 1.65 4.80 -1.76", "Mo -1.81 -2.80 -0.32", "S -0.22 -3.46 1.52", "S 0.22 -3.49 -1.46", "Mo 1.81 -2.82 0.40", "S 3.32 -3.84 1.82", "S 3.24 -3.59 -1.33", "S -3.25 -3.56 1.41", "S -3.32 -3.82 -1.75", "Mo -3.30 -0.13 -0.47", "S -1.93 -1.16 -2.00"]}, "run_times": ["relaxation with r²SCAN+rVV10 in our DFT code (3 atoms): 6 s on 8 vCPUs (AMD EPYC).", "starting structures, relaxed by the learned potential PET-MAD-S 1.6 (77 atoms): 66 s on 4 vCPUs (AMD EPYC).", "r²SCAN+rVV10 relaxations in our DFT code, with searches for lower electronic states, 34 runs (77 to 78 atoms): 94 to 696 s each on 16 vCPUs (AMD EPYC, Intel Xeon).", "a search for resting places and paths, by the learned potential PET-MAD-S 1.6 (78 atoms): 1,215 s on 8 vCPUs (AMD EPYC).", "r²SCAN+rVV10 climbing elastic band in our DFT code, with a search for lower electronic states at its top (78 atoms): 1,698 s on 16 vCPUs (AMD EPYC).", "single points in our DFT code, with searches for lower electronic states, by r²SCAN+rVV10, rev-vdW-DF2, RPBE, 5 runs (1 to 78 atoms): 65 to 1,886 s each on 16 vCPUs (AMD EPYC, Intel Xeon).", "HSE06+rVV10 single point in our DFT code, started from r²SCAN+rVV10's, with searches for lower electronic states, 3 runs (78 atoms): 75 to 106 s each on one H100.", "single points in our DFT code, with searches for lower electronic states, by r²SCAN+rVV10 (77 atoms): 227 s on 16 vCPUs (AMD EPYC).", "HSE06+rVV10 single point in our DFT code, started from r²SCAN+rVV10's, with searches for lower electronic states, 2 runs (1 to 77 atoms): 26 to 110 s each on one H200.", "r²SCAN+rVV10 relaxation of the solid metal in our DFT code (1 atoms): 25 s on 8 vCPUs (Intel Xeon)."]}